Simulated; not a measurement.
{"formula": "K2Mg(H2P2O7)2·2H2O", "space_group": "P-1", "property": "band gap under pressure", "method": {"name": "r²SCAN, from cells of slightly less and more volume with the shape and atoms relaxed, at 0 K", "program": "dft", "known_error": "In our tests of r²SCAN on nine mostly stiff crystals without moments, the gap's dE/d ln V was on average 1.0 eV from the measured one and its dE/dP 7 meV per GPa, though a soft crystal's error per GPa can be many times that."}, "notes": ["The remaining notes are on the crystal's structure and ground state.", "The gap in r²SCAN is typically 20 to 30% too narrow, by our tests."], "structure": {"cell": {"a": 6.829, "b": 7.374, "c": 7.58, "alpha": 80.6, "beta": 72.13, "gamma": 82.76}, "sites": [["K", "2i", 0.3832, 0.7593, 0.2063], ["Mg", "1a", 0, 0, 0], ["H", "2i", 0.118, 0.3119, 0.782], ["H", "2i", 0.1298, 0.1748, 0.6406], ["H", "2i", 0.2552, 0.4499, 0.0288], ["H", "2i", 0.4463, 0.2259, 0.4248], ["P", "2i", 0.1772, 0.2237, 0.2532], ["P", "2i", 0.2514, 0.6845, 0.7413], ["O", "2i", 0.056, 0.2047, 0.7668], ["O", "2i", 0.0642, 0.7269, 0.6483], ["O", "2i", 0.2005, 0.1032, 0.1053], ["O", "2i", 0.2372, 0.8215, 0.8712], ["O", "2i", 0.2477, 0.4852, 0.83], ["O", "2i", 0.2644, 0.1432, 0.4108], ["O", "2i", 0.2707, 0.4125, 0.1609], ["O", "2i", 0.4365, 0.7101, 0.5601]], "relaxed_in": "r²SCAN", "starting_structure": "a measured one from the Crystallography Open Database"}, "values": {"gap_slope_with_pressure_meV_per_GPa": 135, "gap_slope_with_log_volume_eV": -3.09, "least_direct_gap_slope_with_log_volume_eV": -2.68, "hydrostatic_bulk_modulus_GPa": 22.9}, "ground_state": {"method": "r²SCAN", "program": "dft", "energy_above_hull_meV_per_atom": 0, "band_gap_eV": 6.21, "magnetic_order": "none"}, "notes_on_the_results": {"notes": ["With 2% less and more volume (steps of 0.02 in ln V), and the shape and atoms relaxed, the pressure changes by +0.48 and −0.44 GPa, which is a bulk modulus of 22.9 GPa. Each 1% of volume changes a by 0.30%, b by 0.28% and c by 0.21%, and the angles too.", "The r²SCAN gap changes by +59 meV when squeezed and by −64 meV when stretched, so dE/d ln V is −3.09 eV and dE/dP is 134.9 meV per GPa.", "The least direct gap changes by +54 meV when squeezed and by −53 meV when stretched, so its dE/d ln V is −2.68 eV and its dE/dP is 117.0 meV per GPa."]}, "run_times": {"this_property": ["r²SCAN relaxation in a fixed cell, 11 runs (31 atoms, 120 k-points): from 23 s (4 steps) to 66 s (9 steps) on 16 vCPUs (AMD EPYC), summing to 8.1 min.", "r²SCAN single point with band energies, 3 runs (31 atoms, 36 k-points): from 11 s to 18 s (both of those: bands at 69 k-points) on 16 vCPUs (AMD EPYC), summing to 45 s.", "Together these used 2.4 vCPU-hours."]}}